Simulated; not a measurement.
{"formula": "Cu2CdGeTe4", "space_group": "I-42m", "property": "phonon-limited carrier mobility", "of": {"carriers": "holes"}, "method": {"name": "An attempt at the Boltzmann equation with all phonons and electron–phonon matrix elements in PBEsol at the structure given", "program": "ABINIT 10.8.3"}, "notes": ["The remaining notes are on the crystal's structure and ground state.", "r²SCAN+rVV10 puts Cu's and Ag's filled d levels too high, so such a compound's gap is typically 0.6 to 1.1 eV too narrow, and can close.", "With spin–orbit coupling a gap in r²SCAN+rVV10 is usually too narrow, so it needn't be nearer the real one than the gap without."], "caution": "Some of these results are doubtful; see the notes after them.", "structure": {"cell": {"a": 6.151, "c": 11.918}, "sites": [["Cu", "4d", 0, 0.5, 0.25], ["Cd", "2a", 0, 0, 0], ["Ge", "2b", 0, 0, 0.5], ["Te", "8i", 0.2359, 0.2359, 0.3622]], "relaxed_in": "r²SCAN+rVV10", "starting_structure": "a calculated one from the Materials Project"}, "values": {"drift_mobility_300K_cm2_per_V_s": null}, "ground_state": {"method": "r²SCAN+rVV10", "program": "our DFT code", "energy_above_hull_meV_per_atom": 13, "magnetic_order": "none"}, "notes_on_the_results": {"notes": ["No value is given, since we calculate the scattering in PBEsol, in which this crystal's valence and conduction bands overlap or lie under 0.1 eV apart, or else meet once spin–orbit coupling is added."], "on_the_method": {"known_error": "It leaves out defects, dopants, polarons and two-phonon scattering, and our tests, in which ten mobilities came out 0.7 to 3.2 times those measured, had no run that failed a check, as this one did."}}, "run_times": {"this_property": ["ABINIT, PBEsol search for band valleys with its ground state (8 atoms): 10 min on 32 vCPUs (AMD EPYC)."]}}